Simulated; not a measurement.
{"step": "Si3H8* + I* → SiH3SiH2SiH2* + HI*", "face": "ScSi(010)", "about": "Part of a network of reactions for the thermal atomic layer deposition of ScSi on itself. The slab was cut from the crystal at rev-vdW-DF2's lattice (a = 3.975, b = 9.870, c = 3.658 Å), and is 7.6 Å thick, with its lowest 50% of atoms held and Sc and Si outermost. In rev-vdW-DF2 it had the lowest surface energy of 26 endings of 9 low-index faces that aren't polar, each in its smallest cell, at chemical potentials midway between those of the film's equilibria with its two neighbouring solids. In rev-vdW-DF2's tests of this slab with Cl, CO and an adatom, a finer k-mesh than the energies' moved an energy of adsorption by up to 0.01 eV (0.6%), a wider cell (where the site was the same) by 0.007 eV (0.3%), and more held layers by 0.02 eV (1.1%), where the percentages are of those energies' mean size. Its low work function can bring the program's warning of density in the vacuum, but 7.5 Å more vacuum moved the energies of HN(CH₃)₂, CH₃ and Br by at most 0.001 eV (0.1% of their binding).", "method": "Plane-wave PAW DFT in our DFT code. rev-vdW-DF2 made the structures and vibrations, from starts that learned potentials proposed, and r²SCAN+rVV10, optB88-vdW and RPBE are single points on those structures. optB88-vdW is close kin to rev-vdW-DF2, so their agreement shows little, and RPBE has no dispersion, so it binds large fragments too weakly. A star marks what is adsorbed. Each fragment is alone in its cell on a clean face, where a film that grows is crowded and rough. Energies are electronic, with no zero-point energy unless they say so. The slab is Sc32Si32, with its lowest 32 atoms held, in a cell of 1.16 nm² by 25 Å, with a dipole correction. Its k-mesh is 2×2 shifted for structures and 3×3 for energies, which are extrapolated from a Gaussian smearing of 0.2 eV. Each energy had a search for lower electronic states. rev-vdW-DF2's also tested for a magnet, and the other methods have spin only where it found one. Wavenumbers are with the slab held still, so by the reduced mass the stretch of a bond to one of its atoms is too low, by up to about half where that atom is much the lighter. Reactants and products are each at their lowest found, and apart, from runs that aren't among those timed here. For a metal complex that any cycle doses, a whole silane, H2, O2, O3 and N2O, that is only among the forms in which it lands from the gas. Atoms count as bonded within 1.22 times the sum of their covalent radii plus 0.1 Å, and hollows of different stacking aren't told apart.", "search": "The learned potential PET-MAD began 36 scans and 80 guesses with the bonds half made, and refined the lowest, which it also tried at 24 other places. DFT tried 1 of the lowest paths, and a lower one may exist. Moves between sites and conformers are taken to be faster than the step. One calculator jumped between all these structures, which is the likely cause of any warning on its trajectory's energy.", "known_errors": ["Against 15 barriers of small molecules on Ru, Rh, Ir and NiAl, derived from measurements (three are those of functionals that match molecular beams, one of them RPBE), the mean absolute error was 0.41 eV (46% of the mean size) in rev-vdW-DF2, 0.50 (55%) in r²SCAN+rVV10, 0.35 (39%) in optB88-vdW and 0.16 (18%) in RPBE. On average rev-vdW-DF2 put the 7 from the gas 0.56 eV (77%) too low, the 5 splittings on the surface 0.29 eV (31%) too low and the 3 recombinations 0.28 eV (22%) too high. In rev-vdW-DF2, 29 differences between them of over 0.2 eV (0.87 on average) were 58% off, and 86% had the right sign. So rev-vdW-DF2 missed our pass mark (0.2 eV and 25%, with differences under 50% off and 85% right in sign). RPBE met it. Trends between faces are barely tested. No measured case had a halogen, a precursor or a large ligand, or was on Mo or a silicide.", "A random 162 steps were searched again on PET-MAD alone, about three times as hard and from another seed. In rev-vdW-DF2 its top was over 0.1 eV lower (about 14% of a typical barrier) in 24, and that much higher in 11. Only 10 of the lower ones were converged saddles that lead to the products, and those were at most 0.5 eV lower.", "As a test of the program alone, VASP made r²SCAN+rVV10 single points on the same structures for 1099 steps of smaller fragments without spin. Its barriers differed from our DFT code's by a mean 0.004 eV (0.6% of their mean size), and by at most 0.03."], "outcome": "On the lowest proposed path DFT couldn't converge this step's saddle, so the barrier is only an estimate, which may be too high or too low. The top is no stationary point: DFT relaxed it with its reacting coordinates held where PET-MAD's path was highest, and with springs on any other bond within the adsorbate that was about to part. Its distances from the slab were held too, as a first relaxation slid away from that point or was otherwise unsound. ", "reaction_energy_eV": {"rev-vdW-DF2": 2.1, "r²SCAN+rVV10": 2.36, "optB88-vdW": 2.17, "RPBE": 2.13, "range": "0.26 eV, 12% of their mean size (0.26 eV without RPBE)", "signs": "agree"}, "in_rev-vdW-DF2": {"apart": {"Si3H8*": "Si to 2 Sc (×3); H to 1 Sc (×4)", "I*": "I to 2 Sc", "HI*": "I to 2 Sc", "SiH3SiH2SiH2*": "Si to 2 Sc and 1 Si; H to 1 Sc (×4); Si to 2 Sc (×2)"}, "at_the_top": {"bonds_to_the_slab_Å": {"Si1–Sc(s)": [2.75, 2.81], "H3–Sc(s)": [2.0], "H4–Sc(s)": [1.98], "H7–Sc(s)": [2.1], "Si8–Sc(s)": [2.67], "H9–Sc(s)": [2.11], "I12–Sc(s)": [3.05, 3.09]}, "own_bonds_Å": {"Si1–H2": 1.51, "Si1–H3": 1.7, "Si1–H4": 1.72, "Si1–Si5": 2.37, "Si5–H6": 1.51, "Si5–H7": 1.55, "Si5–Si8": 2.38, "Si8–H9": 1.58, "Si8–H10": 1.51, "H11–I12": 1.7}, "bader_charge_e": -1.73, "bader_charges_e": {"Si1": 1.2, "Si5": 0.93, "Si8": 0.89, "I12": -0.08}, "work_function_eV": {"clean": 2.93, "with_it": 3.97}, "d_band_centre_of_the_bonded_atoms_when_clean_eV": 1.38, "largest_move_of_a_slab_atom_Å": 0.2, "wavenumbers_cm-1": "16 32 43 70 77 115 147 169 179 229 303 334 351 393 397 421 475 491 550 557 625 643 682 775 988 1036 1041 1138 1193 1275 1700 1736 1884 2051 2058 2068", "structure_Å": "Si1 0.00 0.00 2.26; H2 -0.68 0.53 3.49; H3 -1.07 -1.30 2.07; H4 0.94 1.43 2.07; Si5 1.88 -1.30 2.91; H6 2.42 -0.90 4.26; H7 3.10 -0.77 2.11; Si8 1.83 -3.67 2.74; H9 0.40 -3.70 2.06; H10 1.37 -4.05 4.13; H11 5.02 -4.76 3.68; I12 5.90 -5.55 2.47; Sc(s) 0.75 1.55 0.11; Sc(s) -1.58 -0.99 0.15; Sc(s) 3.70 -1.09 0.12; Sc(s) 1.28 -3.78 0.13; Sc(s) 6.65 -3.78 0.06; Sc(s) 4.18 -6.43 0.10"}}, "run_times": ["a search for a fragment's poses with the learned potential PET-MAD (75 atoms): 835 s on 16 vCPUs (Intel Xeon).", "a search for a step's saddles with the learned potential PET-MAD (76 atoms): 2,795 s on 16 vCPUs (AMD EPYC).", "rev-vdW-DF2 search for a saddle and its ends in our DFT code, with the learned potential PET-MAD choosing the steps (76 atoms): 616 s on 16 vCPUs (AMD EPYC).", "rev-vdW-DF2 relaxation of a slab in our DFT code (64 atoms): 66 s on 16 vCPUs (Intel Xeon).", "rev-vdW-DF2 single point on a slab in our DFT code, with a search for lower electronic states, 3 runs (64 to 76 atoms): 26 to 366 s each on 16 vCPUs (AMD EPYC, Intel Xeon).", "r²SCAN+rVV10 single point on a slab in our DFT code, with a search for lower electronic states, 2 runs (64 to 76 atoms): 99 to 117 s each on 16 vCPUs (AMD EPYC).", "optB88-vdW single point on a slab in our DFT code, with a search for lower electronic states, 2 runs (64 to 76 atoms): 34 to 49 s each on 16 vCPUs (AMD EPYC, Intel Xeon).", "RPBE single point on a slab in our DFT code, with a search for lower electronic states, 2 runs (64 to 76 atoms): 38 to 48 s each on 16 vCPUs (AMD EPYC, Intel Xeon).", "rev-vdW-DF2 relaxation of a held top in our DFT code, with the learned potential PET-MAD choosing the steps (76 atoms): 80 s on 16 vCPUs (Intel Xeon).", "rev-vdW-DF2 force constants of an adsorbate by finite differences in our DFT code, 2 runs (76 atoms): 445 to 668 s each on 16 vCPUs (AMD EPYC)."]}